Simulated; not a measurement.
{"formula": "PbSn(PO4)2", "space_group": "P2_1/c", "property": "band gap under pressure", "method": {"name": "r²SCAN, from cells of slightly less and more volume with the shape and atoms relaxed, at 0 K", "program": "dft", "known_error": "In our tests of r²SCAN on nine mostly stiff crystals without moments, the gap's dE/d ln V was on average 1.0 eV from the measured one and its dE/dP 7 meV per GPa, though a soft crystal's error per GPa can be many times that."}, "notes": ["The slopes leave out spin–orbit coupling, which can change them.", "The remaining notes are on the crystal's structure and ground state.", "The gap in r²SCAN is typically 20 to 30% too narrow, by our tests.", "With spin–orbit coupling a gap in r²SCAN is usually too narrow, so it needn't be nearer the real one than the gap without."], "caution": "The crystal's structure or ground state is in some doubt; see the notes after the results.", "structure": {"cell": {"a": 4.856, "b": 14.801, "c": 9.897, "beta": 116.52}, "sites": [["Pb", "4e", 0.1218, 0.0988, 0.4081], ["Sn", "4e", 0.1857, 0.1418, 0.9506], ["P", "4e", 0.1744, 0.7367, 0.8894], ["P", "4e", 0.4485, 0.5239, 0.7038], ["O", "4e", 0.021, 0.6787, 0.4173], ["O", "4e", 0.0681, 0.7336, 0.716], ["O", "4e", 0.1044, 0.5388, 0.662], ["O", "4e", 0.1081, 0.6502, 0.949], ["O", "4e", 0.3695, 0.0046, 0.627], ["O", "4e", 0.4316, 0.1091, 0.8387], ["O", "4e", 0.4698, 0.2486, 0.5365], ["O", "4e", 0.4798, 0.0617, 0.1227]], "relaxed_in": "r²SCAN", "starting_structure": "a calculated one from the Materials Project"}, "values": {"gap_slope_with_pressure_meV_per_GPa": 58.9, "gap_slope_with_log_volume_eV": -3.45, "least_direct_gap_slope_with_log_volume_eV": -3.63, "hydrostatic_bulk_modulus_GPa": 58.5}, "ground_state": {"method": "r²SCAN", "program": "dft", "energy_above_hull_meV_per_atom": 0, "band_gap_eV": 4.72, "band_gap_with_spin_orbit_eV": 4.48, "magnetic_order": "none"}, "notes_on_the_results": {"notes": ["With 2% less and more volume (steps of 0.02 in ln V), and the shape and atoms relaxed, the pressure changes by +1.26 and −1.08 GPa, which is a bulk modulus of 58.5 GPa. Each 1% of volume changes a by 0.37%, b by 0.51% and c by 0.28%, and the angles too.", "The r²SCAN gap changes by +70 meV when squeezed and by −68 meV when stretched, so dE/d ln V is −3.45 eV and dE/dP is 58.9 meV per GPa.", "The least direct gap changes by +74 meV when squeezed and by −71 meV when stretched, so its dE/d ln V is −3.63 eV and its dE/dP is 62.0 meV per GPa.", "The remaining notes are on the crystal's structure and ground state.", "The ground state's band edges weren't searched for again with spin–orbit coupling, so its gap with that may be too wide."]}, "run_times": {"this_property": ["r²SCAN relaxation in a fixed cell, 7 runs (48 atoms, 64 k-points): from 25 s (4 steps) to 2.1 min (8 steps) on 16 vCPUs, summing to 9.1 min.", "r²SCAN single point with band energies, 3 runs (48 atoms, 16 k-points, bands at 37 k-points): 28 to 37 s each on 16 vCPUs (Intel Xeon), summing to 1.7 min.", "Together these used 2.9 vCPU-hours."]}}